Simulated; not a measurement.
{"formula": "Cu2MgIn2S5", "space_group": "Cm", "property": "spontaneous polarisation and its reversal", "method": {"name": "r²SCAN, by the Berry phase along a path from a relaxed non-polar structure, at 0 K", "program": "The DFT code, with our own scripts for that structure, the path, the branch and the barrier", "known_error": "The error of these figures isn't known, since our tests against measurement counted no such run."}, "notes": ["Of five far references that were found, DFT was given only the one that a learned potential, PET-OMat, chose after relaxing each itself. No value here is the potential's.", "References were sought only in the crystal's primitive cell. An antipolar order that needs a larger cell wasn't tried, and could lie far lower, even below the crystal.", "The search can miss a real ferroelectric, as in our tests it did NaNO₂, which reverses by turning its groups.", "The remaining notes are on the crystal's structure and ground state.", "r²SCAN puts Cu's and Ag's filled d levels too high, so such a compound's gap is typically 0.6 to 1.1 eV too narrow, and can close."], "caution": "Some of these results are doubtful; see the notes after them.", "values": {"spontaneous_polarisation_μC_per_cm2": null, "switching_barrier_upper_bound_meV_per_atom": null, "polar_well_depth_upper_bound_meV_per_atom": null, "ideal_switching_field_upper_bound_MV_per_cm": null}, "structure": {"cell": {"a": 20.493, "b": 3.955, "c": 5.513, "beta": 105.53}, "sites": [["Cu", "2a", 0, 0, 0], ["Cu", "2a", 0.1956, 0, 0.1993], ["Mg", "2a", 0.4039, 0, 0.4137], ["In", "2a", 0.596, 0, 0.6058], ["In", "2a", 0.7974, 0, 0.8161], ["S", "2a", 0.0983, 0, 0.3319], ["S", "2a", 0.2946, 0, 0.5332], ["S", "2a", 0.4984, 0, 0.7833], ["S", "2a", 0.6975, 0, 0.9841], ["S", "2a", 0.904, 0, 0.1547]], "relaxed_in": "r²SCAN", "starting_structure": "a calculated one, made by putting other elements into a structure from the Materials Project or the Crystallography Open Database and relaxing it with the learned potential PET-OMat"}, "ground_state": {"method": "r²SCAN", "program": "dft", "energy_above_hull_meV_per_atom": 23, "magnetic_order": "none"}, "notes_on_the_results": {"notes": ["This run failed a check, so its figures are only in these notes, as calculated, and aren't given as values. The route that was found is so long and so high that it says little of the crystal's own polarisation.", "The polarisation came out as 88.3 μC/cm², along [−1 0 0.39]. The polarisation is the change from the reference, a non-polar structure halfway to the reversed crystal, on the one branch that the Berry phase follows over 11 points of a path from there to the crystal, which are interpolated and not relaxed. It is the charge that this route carries, and one that moves other atoms, or turns whole molecules, can give another size or the opposite sign.", "Relaxed with its symmetry held, the reference has space group P-1, and came out 282 meV per atom above the crystal.", "With its own axes and origin, it has a = 4.088 Å, b = 6.352 Å, c = 8.673 Å, alpha = 77.34°, beta = 85.61° and gamma = 85.7°, with Cu at 1a (0, 0, 0), Cu at 1g (0, 0.5, 0.5), Mg at 1e (0.5, 0.5, 0), In at 2i (0.2516, 0.0581, 0.3105), S at 1d (0.5, 0, 0), S at 2i (0.0353, 0.4267, 0.2042) and S at 2i (0.2353, 0.1707, 0.5899).", "From the reference to the crystal, the crystal's sites move along the polarisation by Cu1 +0.45, Cu2 +0.97, Mg +2.24, In1 +0.99, In2 +0.94, S1 +0.05, S2 −0.13, S3 +0.05, S4 +0.24 and S5 −0.21 Å, measured from the mean of the S atoms. The largest shift in any direction is 2.32 Å, of Mg.", "Barrier to reversal: at most 314 meV per atom, at 59% of the way from the crystal to the reference. The points between the two are interpolated and not relaxed, so the hump may be far smaller or absent on a better path, and another route could be easier. Without the hump, the barrier would be the reference's own height.", "Ideal switching field: at most 106 MV/cm, from the path's steepest slope of the energy against the polarisation, with the whole crystal turning over at once. Real crystals switch at far lower fields, by moving the walls between domains, if they don't break down first.", "The path has a gap at every point that was calculated, and the reference's is 0.44 eV.", "The search found only far references, which take a large shear, or a shift of over 1.2 Å for some atom or 0.56 Å as a root mean square. A real crystal may well not switch by so long a route.", "A path with a barrier of over 300 meV per atom doesn't show that a field could reverse the crystal."]}, "run_times": {"this_property": ["The learned potential PET-OMat, screening of polarisation-switching paths (10 atoms, 5 paths): 32 s on 4 vCPUs (AMD EPYC).", "r²SCAN relaxation, 2 runs (10 atoms): 8 s (96 k-points, 2 steps) and 23 s (108 k-points, 12 steps) on 16 vCPUs (AMD EPYC).", "r²SCAN single point (10 atoms, 192 k-points): 11 s on 16 vCPUs (AMD EPYC).", "r²SCAN single point with band energies, 2 runs (10 atoms, 120 k-points): 12 s (bands at 44 k-points) and 13 s (bands at 323 k-points) on 16 vCPUs (AMD EPYC).", "r²SCAN single point with Berry-phase polarisation, 10 runs (10 atoms, 245 k-points): 33 to 51 s each on 16 vCPUs, summing to 7.3 min.", "r²SCAN single point with Berry-phase polarisation (10 atoms, 245 k-points): 91 s on 4 vCPUs (AMD EPYC).", "Together these used 2.4 vCPU-hours."]}}